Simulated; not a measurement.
{"formula": "Hf4Ni4Si7", "space_group": "I4/mmm", "property": "electric field gradients and quadrupole couplings", "method": {"name": "r²SCAN", "program": "our DFT code", "known_error": "In our tests on 74 crystals, 83 quadrupole couplings of various elements lay typically 10% from the measured ones, and within 25% four times in five, though small ones can be far off."}, "notes": ["The gradients are for atoms at rest. Vzz is the tensor's principal value of largest size. A coupling is the size of eQVzz/h, for the isotope's tabulated quadrupole moment Q (Stone, IAEA, INDC(NDS)-0833, 2021). A site's number counts its element's sites in the structure's order.", "Spin–orbit coupling is left out, which can move the gradients at and beside Hf. In our tests it moved some heavy elements' by next to nothing, and Bi's in Bi₂Se₃ by over half.", "The gradient at Ni is less sure than the known error says. In our repeats of gradients over 0.3 × 10²¹ V/m² that passed our other checks, our DFT code's and VASP's sizes differed by over a quarter at 17 of 48 sites of Ni and 12 of 44 of Ir, against 4% of all others."], "caution": "Some of these results are doubtful; see the notes after them.", "structure": {"cell": {"a": 12.81, "c": 5.072}, "sites": [["Hf", "8h", 0.3631, 0.3631, 0], ["Hf", "8i", 0.1949, 0, 0], ["Ni", "16k", 0.1471, 0.6471, 0.25], ["Si", "4e", 0, 0, 0.2499], ["Si", "8h", 0.2092, 0.2092, 0], ["Si", "8i", 0.4087, 0, 0], ["Si", "8j", 0.2024, 0.5, 0]], "relaxed_in": "r²SCAN", "starting_structure": "a calculated one from the Materials Project"}, "values": {"sites": {"Hf1": {"Vzz_1e21_V_per_m2": -9.3, "asymmetry": 0.97, "isotope": "177Hf", "quadrupole_coupling_size_MHz": 758, "highest_NQR_line_MHz": 146}, "Hf2": {"Vzz_1e21_V_per_m2": 14.4, "asymmetry": 0.19, "Vzz_axis": "at right angles to c (towards a neighbouring Si)", "isotope": "177Hf", "quadrupole_coupling_size_MHz": 1175, "highest_NQR_line_MHz": 251}, "Ni": {"Vzz_1e21_V_per_m2": -1.87, "asymmetry": 0.91, "isotope": "61Ni", "quadrupole_coupling_size_MHz": 7.34, "highest_NQR_line_MHz": 4.14}, "Si1": {"Vzz_1e21_V_per_m2": 3.84, "asymmetry": 0.0}, "Si2": {"Vzz_1e21_V_per_m2": 2.44, "asymmetry": 0.04}, "Si3": {"Vzz_1e21_V_per_m2": 4.22, "asymmetry": 0.56}, "Si4": {"Vzz_1e21_V_per_m2": -2.65, "asymmetry": 0.41}}}, "ground_state": {"method": "r²SCAN", "program": "our DFT code", "energy_above_hull_meV_per_atom": 11, "magnetic_order": "none"}, "notes_on_the_results": {"notes": ["At Ni, Si1, Si2, Si3 and Si4, a coarser mesh of k-points may change the gradient by up to a quarter, or by 0.04 × 10²¹ V/m² where it is small.", "Where the asymmetry is near 1, Vzz's sign and axis say little."]}, "run_times": {"this_property": ["Our DFT code, r²SCAN single point with electric field gradients, 2 runs (30 atoms): 24 s (160 k-points) and 32 s (320 k-points) on 16 vCPUs (AMD EPYC)."]}}